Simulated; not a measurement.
{"formula": "RbLiHgBr4", "space_group": "P2_1/m", "property": "band gap", "method": {"name": "HSE06, without phonons or spin–orbit coupling, but for the values that name the coupling", "program": "dft", "known_error": "In our tests on 150 semiconductors to which it gave 1 to 4 eV, HSE06 missed the measured gap by 0.3 eV on average, and was up to about 1 eV too narrow in ionic ones."}, "notes": ["The change that spin–orbit coupling makes to the gap is from HSE06 made self-consistent with it.", "In our tests on 16 gaps under 4 eV, HSE06 with the coupling was 0.2 eV narrower than measured on average, and it can be 1 eV narrower in an ionic crystal."], "values": {"band_gap_eV": 3.3, "gap_type": "direct", "valence_top_at": "Γ", "conduction_bottom_at": "Γ", "least_direct_gap_eV": 3.3, "band_gap_with_spin_orbit_eV": 3.24, "least_direct_gap_with_spin_orbit_eV": 3.24}, "structure": {"cell": {"a": 6.491, "b": 7.392, "c": 9.095, "beta": 102.82}, "sites": [["Rb", "2e", 0.2175, 0.25, 0.0644], ["Li", "2e", 0.3389, 0.25, 0.6867], ["Hg", "2e", 0.8167, 0.25, 0.6094], ["Br", "2e", 0.4488, 0.25, 0.4399], ["Br", "2e", 0.6586, 0.25, 0.8931], ["Br", "4f", 0.0942, -0.0063, 0.7171]], "relaxed_in": "r²SCAN+rVV10", "starting_structure": "a calculated one from the Alexandria database"}, "ground_state": {"method": "r²SCAN+rVV10", "program": "dft", "energy_above_hull_meV_per_atom": 40, "band_gap_eV": 2.56, "band_gap_with_spin_orbit_eV": 2.51, "magnetic_order": "none"}, "run_times": {"this_property": ["HSE06 single point with band energies (14 atoms, 24 k-points, bands at 4 k-points): 37 s on 16 vCPUs (Intel Xeon).", "HSE06 single point (14 atoms, 12 k-points): 56 s on 16 vCPUs (Intel Xeon).", "HSE06+SOC single point (14 atoms, 12 k-points): 65 s on 16 vCPUs (Intel Xeon).", "Together these used 42 vCPU-minutes."]}}